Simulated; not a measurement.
{"formula": "Cu3VO4", "space_group": "I-42m", "property": "relaxed structure and formation energy", "method": {"name": "r²SCAN", "program": "dft", "known_error": "On oxides and halides in our tests, it missed measured formation enthalpies by 0.07 eV per atom and volumes by 1% on average. Its competing phases and elements may have used one too. Put on one zero, their energies agreed within 0.13 meV per atom in nine of ten, but about one magnetic run in fifty ended in another state."}, "notes": ["A learned potential took the relaxation's first steps, and DFT finished it. No distortion of lower symmetry was looked for, except any that an order of spins or orbitals brings, so the crystal may be unstable against one.", "The hull is built from a list of measured and predicted phases of these elements, in the same method. Most of those were relaxed by a learned potential and then loosely by DFT, which in a few left the potential's cell as it was.", "In our tests the cohesive energies of 22 transition metals missed by 0.4 eV per atom on average, and a compound carries its elements' errors in proportion.", "A label such as Cu1 counts that element's sites, in the structure's order.", "The formation energy is relative to fcc Cu, bcc V and O₂ molecules.", "A real form can lie above another if it is made at high pressure or temperature. DFT can also misrank two forms, as r²SCAN puts rutile above anatase, and hcp Co above bcc.", "r²SCAN binds monovalent Cu in oxides too weakly against divalent Cu and the metal, by about 0.1 eV for each Cu atom in our test against measurement. So it makes Cu₂O unstable against CuO and Cu, though the real one is stable.", "r²SCAN puts Cu's and Ag's filled d levels too high, so such a compound's gap is typically 0.8 to 1.5 eV too narrow, and can close."], "caution": "Some of these results are doubtful; see the notes after them.", "structure": {"cell": {"a": 4.535, "c": 8.928}, "sites": [["Cu", "2a", 0, 0, 0], ["Cu", "4d", 0, 0.5, 0.25], ["V", "2b", 0, 0, 0.5], ["O", "8i", 0.2242, 0.2242, 0.3866]], "relaxed_in": "r²SCAN", "before_relaxation": {"source": "a calculated one from the Materials Project", "space_group": "I-42m", "cell": {"a": 4.591, "c": 9.038}, "sites": [["Cu", "2a", 0, 0, 0], ["Cu", "4d", 0, 0.5, 0.25], ["V", "2b", 0, 0, 0.5], ["O", "8i", 0.2261, 0.2261, 0.3855]]}}, "values": {"formation_energy_eV_per_atom": -1.341, "energy_above_hull_meV_per_atom": 53, "cohesive_energy_eV_per_atom": 4.81, "band_gap_eV": 0.43, "gap_is_direct": false, "least_direct_gap_eV": 0.55, "density_g_per_cm3": 5.53, "volume_Å3_per_atom": 11.47, "magnetic_order": "none", "dimensions_of_bonding": 3, "is_polar": false, "nearest_neighbours_Å": {"V–O": 1.76, "Cu–O": 2.02}, "neighbours": {"Cu1": "4 O at 2.04 Å [CuO₄ tetrahedron, angles 104 to 120°]", "Cu2": "4 O at 2.02 Å [CuO₄ tetrahedron]", "V": "4 O at 1.76 Å [VO₄ tetrahedron]", "O": "1 V at 1.76 Å and 3 Cu (2 at 2.02 and 1 at 2.04 Å)"}, "shortest_distances_of_other_pairs_Å": {"Cu–Cu": 3.18, "Cu–V": 3.18}, "lowest_mixture_of_other_formulas": [{"formula": "Cu2V2O7", "space_group": "C2/c", "share_of_atoms": 0.688, "formation_energy_eV_per_atom": -1.888, "structure_is_from": "the Materials Project"}, {"formula": "Cu", "share_of_atoms": 0.188}, {"formula": "CuO", "space_group": "C2/c", "share_of_atoms": 0.125, "formation_energy_eV_per_atom": -0.771, "structure_is_from": "the Materials Project"}], "energy_above_that_mixture_meV_per_atom": 53}, "measured": ["The measured optical gap is about 1.17 eV, at an unstated temperature, by diffuse reflectance, on a powder, taken here to be of the form with space group I-42m (Sahoo et al., Journal of Materials Chemistry A, 2015)."], "notes_on_the_results": {"notes": ["With a gap as narrow as this crystal's, r²SCAN can put the wrong valley lowest, as it does in Ge.", "Through its 4 O, each Cu shares corners with 8 Cu (Cu–O–Cu 103 to 105°) and 4 V. Through its 4 O, V shares corners with 12 Cu.", "Another structure of this formula, one built by analogy with a form of Ag₃VO₄, in space group C2/c, lies 24 meV per atom below the crystal. That structure has a formation energy of −1.365 eV per atom and 11.4 Å³ per atom, and is listed with 16 atoms in its primitive cell. On its own mesh of k-points, that structure's gap is 0.6 eV in r²SCAN (a full calculation, which looks between those k-points, may find it up to 1 eV narrower, or closed).", "The relaxed crystal is itself among the listed phases, one from the Materials Project, and the Materials Project or the COD lists a sample in its space group.", "No lower state came from starting with parallel or opposed spins.", "The band gap is indirect, from a point near k = (0.42, 0, 0) to Γ. The least direct gap lies at Γ. Here k is in the reciprocal axes of the conventional cell."]}, "run_times": {"relaxation_and_ground_state": ["r²SCAN single point, 6 runs (8 atoms): from 6 s (128 k-points, light settings) to 11 s (8×8×8 k-mesh) on 4 vCPUs (AMD EPYC), summing to 55 s.", "r²SCAN relaxation (8 atoms, 200 k-points, 5 steps): 13 s on 4 vCPUs (AMD EPYC).", "r²SCAN single point with band energies, 3 runs (8 atoms, 245 k-points): from 9 s (bands at 17 k-points) to 13 s (bands at 115 k-points) on 4 vCPUs (AMD EPYC), summing to 32 s.", "Together these used 6.7 vCPU-minutes."]}}